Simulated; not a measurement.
{"formula": "YCoC2", "space_group": "Cc", "property": "plasma frequency and Fermi velocity", "method": {"name": "r²SCAN", "program": "The DFT code and BoltzTraP2 26.3.1", "known_error": "In our tests on 28 metals, its plasma frequencies missed the measured ones by 13% in the median and were mostly too high, most of all in the magnets Fe and FeSn, at 1.7 and 2.6 times the measured."}, "notes": ["BoltzTraP2 interpolated the bands from 830 irreducible k-points. The sums over the Fermi surface are at 300 K, without spin–orbit coupling. The plasma frequency is Drude's, unscreened. All electrons are taken to have one mean free path λ, which isn't calculated. Correlations that make electrons heavier are left out.", "These are the figures of the magnetic order that is given, and can change much with that order."], "caution": "Some of these results are doubtful; see the notes after them.", "structure": {"cell": {"a": 5.169, "b": 5.178, "c": 7.283, "beta": 100.75}, "sites": [["Y", "4a", 0, 0.0682, 0], ["Co", "4a", 0.056, 0.4314, 0.6951], ["C", "4a", 0.3262, 0.1835, 0.7745], ["C", "4a", 0.4826, 0.0745, 0.9297]], "relaxed_in": "r²SCAN", "starting_structure": "a calculated one from the Alexandria database"}, "values": {"plasma_frequency_eV": 0.93, "rms_fermi_velocity_1e5_m_per_s": 1.48, "resistivity_times_mean_free_path_1e-16_ohm_m2": 91.4, "lowest_plasma_frequency_eV": 0.58, "highest_plasma_frequency_eV": 1.07, "resistivity_times_mean_free_path_along_best_axis_1e-16_ohm_m2": 69.1, "resistivity_times_mean_free_path_along_worst_axis_1e-16_ohm_m2": 192}, "ground_state": {"method": "r²SCAN", "program": "dft", "energy_above_hull_meV_per_atom": 0, "magnetic_order": "antiferromagnetic", "kind_of_order_is_decided_in_this_method": false}, "notes_on_the_results": {"notes": ["The plasma frequency is 1.07 eV along b, 1.06 at 13° from a and 0.58 at 13° from the normal to the ab plane, with a root mean square of 0.93. On their own k-mesh, these sums have 0.18 states per eV and atom at the Fermi level.", "The resistivity times λ is 69.1 × 10⁻¹⁶ Ω m² at 14° from a, 76.1 along b and 192 at 14° from the normal to the ab plane, with a harmonic mean of 91.4.", "In this method it has few carriers, whose number rests on a slight overlap of the bands, so these figures are only rough.", "The remaining notes are on the crystal's structure and ground state.", "The magnetic order is undecided, since the lowest states are too close to rank with confidence. DFT often gives a metal weak moments that the real one lacks, so this one's may not be real."]}, "run_times": {"this_property": ["r²SCAN single point with band energies, 6 runs (16 atoms, 490 k-points, spin-polarised): from 40 s (bands at 123 k-points) to 80 s (bands at 320 k-points) on 16 vCPUs (AMD EPYC), summing to 6.6 min.", "BoltzTraP2, band interpolation and Boltzmann transport, 3 runs (16 atoms, 8 bands): from 3 s (123 irreducible k-points) to 7 s (830 irreducible k-points) on 4 vCPUs (AMD EPYC), summing to 13 s.", "Together these used 1.8 vCPU-hours."]}}